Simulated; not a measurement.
{"formula": "K2NaVF6", "space_group": "R-3m", "property": "effective masses", "method": {"name": "r²SCAN+U without spin–orbit coupling or phonons, as the bare bands' conductivity masses, averaged over each edge's carriers at 300 K", "program": "The DFT code and BoltzTraP2 26.3.1"}, "notes": ["A carrier's mass is the harmonic mean over directions.", "The distance to the next band is the least at one k-point, among the states within 0.1 eV of the edge.", "A density-of-states mass is that of one band with both spins which would hold as many carriers.", "The moments are held in their order, which a real crystal may have lost at 300 K. Another order, even of nearly the same energy, can halve or double a heavy mass.", "Values are capped at 50 mₑ. A heavier mass is only rough, and the interpolation's noise can make it far too light.", "These masses can depend strongly on the U, and with the same U two codes differed by a quarter in one of our tests. Real carriers in such a crystal may hop as small polarons, which are left out.", "Coordinates of k are in the reciprocal axes of the conventional cell.", "The remaining notes are on the crystal's structure and ground state.", "In our tests on five chlorides and bromides, the gap in r²SCAN with a U was up to 1.5 eV too narrow. We have tested no fluoride, whose gap may be several eV too narrow.", "r²SCAN+U can choose the wrong magnetic order, or give one to a crystal that really has none.", "With a U, an order of the d orbitals can distort a crystal far more than it really does."], "caution": "Some of these results are doubtful; see the notes after them.", "structure": {"cell": {"a": 5.854, "c": 14.425}, "sites": [["K", "6c", 0, 0, 0.2488], ["Na", "3a", 0, 0, 0], ["V", "3b", 0, 0, 0.5], ["F", "18h", 0.1559, 0.8441, 0.5778]], "relaxed_in": "r²SCAN+U (U = 1 eV on V)", "starting_structure": "a calculated one from the Materials Project"}, "values": {"electron_mass_mₑ": 35, "electron_masses_by_direction_mₑ": {"in the ab plane": 30, "along c": "over 50"}, "electron_density_of_states_mass_mₑ": 10, "effective_density_of_conduction_states_at_300_K_per_cm3": 8.2e+20, "conduction_bottom_at": "Γ", "distance_to_the_next_conduction_band_of_its_spin_eV": 2.15, "distance_to_the_conduction_bottom_of_the_other_spin_eV": 1.24, "hole_mass_mₑ": 23, "hole_masses_by_direction_mₑ": {"in the ab plane": 20, "along c": 35}, "hole_density_of_states_mass_mₑ": 15, "effective_density_of_valence_states_at_300_K_per_cm3": 1.5e+21, "valence_top_at": "zone-boundary point k = (0, 0.5, 1)", "distance_to_the_next_valence_band_of_its_spin_eV": 0.0, "distance_to_the_valence_top_of_the_other_spin_eV": "over 3"}, "ground_state": {"method": "r²SCAN+U", "program": "dft", "energy_above_hull_meV_per_atom": 0, "magnetic_order": "ferromagnetic", "kind_of_order_is_decided_in_this_method": false}, "notes_on_the_results": {"notes": ["Electrons, whose edge lies at Γ: 29.6 mₑ in the ab plane and 55 along c, with a harmonic mean of 35.1. Their density-of-states mass, that of one band with both spins which would hold as many carriers as all their valleys do, is 10.2 mₑ. At the edge's own wavevector, the next band of its spin lies 2.60 eV higher. Among the states within 0.1 eV of the edge, that vertical distance falls to about 2.15 eV. The other spin's edge lies about 1.24 eV higher.", "Holes, whose edge lies at the zone-boundary point k = (0, 0.5, 1): 19.9 mₑ in the ab plane and 34.8 along c, with a harmonic mean of 23.2. Their density-of-states mass, that of one band with both spins which would hold as many carriers as all their valleys do, is 15.2 mₑ. At the edge's own wavevector, the next band of its spin lies 0.12 eV lower. Among the states within 0.1 eV of the edge, that vertical distance falls to zero. The other spin's edge lies about 3.53 eV lower.", "The gap of these bands, 1.77 eV, is well under HSE06's, 3.60, but HSE06 can overstate the gaps of such compounds, so either may be the nearer.", "The remaining notes are on the crystal's structure and ground state.", "The crystal's structure is within 0.1 Å of space group Fm-3m.", "The crystal's relaxation began in space group Fm-3m with 10 atoms in the primitive cell, and didn't keep that symmetry.", "The magnetic order is undecided, since the lowest states are too close to rank with confidence.", "The gap depends on the order: in r²SCAN+U and on the same k-points, another state, with opposed spins and no net moment, has a gap that is 0.08 eV wider."], "on_the_method": {"known_error": "We have no test on magnets or on bands as narrow as its electrons' and holes', whose masses depend strongly on the functional and the U, and whose real carriers often hop as small polarons."}}, "run_times": {"this_property": ["r²SCAN+U single point with band energies, 4 runs (10 atoms, 400 k-points, spin-polarised): from 8 s (bands at 44 k-points) to 19 s (bands at 320 k-points) on 16 vCPUs (AMD EPYC), summing to 53 s.", "BoltzTraP2, band interpolation and Boltzmann transport (10 atoms, 3 bands, 74 irreducible k-points): 4 s on 4 vCPUs (AMD EPYC).", "Together these used 14 vCPU-minutes."]}}